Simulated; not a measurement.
{"formula": "ZrPd5Al4", "space_group": "P4/mmm", "property": "Bader charges", "method": {"name": "r²SCAN, with Bader's analysis of the density", "program": "our DFT code", "known_error": "In our tests on over 100 crystals, our DFT code's and VASP's mean charges of an element differed by 0.01 e in the median, and by about 0.3 e at most, in perchlorates, where our DFT code's match a calculation with all the electrons."}, "notes": ["Sites are numbered by element in the order of the structure's list, and are given only where an element's atoms differ by 0.05 e or more.", "A Bader charge is not an oxidation state: in a salt it's usually smaller, and in an alloy it also counts how the atoms share the space.", "Our own script averages the atoms' charges, and gives any maximum of the density on a bond between two like atoms of a non-metal or metalloid to those atoms.", "Electrons between the atoms, as in an electride, count as an atom's unless the density has a maximum there."], "caution": "The crystal's structure or ground state is in some doubt; see the notes after the results.", "values": {"mean_charges_e": {"Zr": 1.27, "Pd": -1.72, "Al": 1.83}, "charges_of_unlike_sites_e": {"Pd1": -1.82, "Pd2": -1.61, "Pd3": -1.77}, "mean_basin_volumes_Å3": {"Zr": 15.3, "Pd": 21.6, "Al": 6.5}}, "structure": {"cell": {"a": 3.028, "c": 16.321}, "sites": [["Zr", "1a", 0, 0, 0], ["Pd", "1d", 0.5, 0.5, 0.5], ["Pd", "2h", 0.5, 0.5, 0.1257], ["Pd", "2h", 0.5, 0.5, 0.3107], ["Al", "2g", 0, 0, 0.2151], ["Al", "2g", 0, 0, 0.4055]], "relaxed_in": "r²SCAN", "starting_structure": "a calculated one from the Alexandria database"}, "ground_state": {"method": "r²SCAN", "program": "our DFT code", "energy_above_hull_meV_per_atom": 47, "magnetic_order": "ferromagnetic", "kind_of_order_is_decided_in_this_method": false}, "notes_on_the_results": {"notes": ["The remaining notes are on the crystal's structure and ground state.", "DFT often gives a metal weak moments that the real one lacks, so this one's may not be real."]}, "run_times": {"this_property": ["Our DFT code, r²SCAN single point with Bader charges (10 atoms, 576 k-points, spin-polarised): 78 s on 4 vCPUs (AMD EPYC)."]}}